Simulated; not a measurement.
{"formula": "CsLiAs", "space_group": "C2/m", "property": "band gap", "method": {"name": "HSE06, without phonons or spin–orbit coupling, but for the values that name the coupling", "program": "dft", "known_error": "In our tests on 150 semiconductors to which it gave 1 to 4 eV, HSE06 missed the measured gap by 0.3 eV on average, and was up to about 1 eV too narrow in ionic ones."}, "notes": ["HSE06's band edges were sought on its k-mesh, at points where the ground state's bands lie at or near their edges, and where its own levels pointed to a narrower gap. So a place that symmetry doesn't fix is usually taken from those bands, and is only rough.", "Coordinates of k are in the reciprocal axes of the conventional cell."], "structure": {"cell": {"a": 6.01, "b": 7.533, "c": 7.729, "beta": 98.67}, "sites": [["Cs", "4i", 0.2242, 0, 0.3469], ["Li", "4g", 0, 0.2067, 0], ["As", "4i", 0.324, 0, 0.8808]], "relaxed_in": "r²SCAN+rVV10", "starting_structure": "a calculated one from the Alexandria database"}, "values": {"band_gap_eV": 1.26, "gap_type": "indirect", "valence_top_at": "near k = (0.53, 0.17, 0.13)", "conduction_bottom_at": "near k = (0.19, 0, 0.21)", "least_direct_gap_eV": 1.79, "least_direct_gap_at": "near k = (0.28, 0, 0.19)", "band_gap_with_spin_orbit_eV": 1.25}, "ground_state": {"method": "r²SCAN+rVV10", "program": "dft", "energy_above_hull_meV_per_atom": 59, "band_gap_eV": 0.94, "magnetic_order": "none"}, "notes_on_the_results": {"notes": ["The gap with spin–orbit coupling is HSE06's, less the 0.01 eV that the coupling takes from the gap in r²SCAN on this structure."]}, "run_times": {"this_property": ["HSE06 single point with band energies (6 atoms, 108 k-points, bands at 10 k-points): 20 s on 16 vCPUs (Intel Xeon).", "r²SCAN single point, 2 runs (6 atoms): 7 s (63 k-points) and 14 s (240 k-points) on 4 vCPUs (Intel Xeon).", "r²SCAN single point with band energies, 4 runs (6 atoms, 63 k-points): from 7 s (bands at 37 k-points) to 18 s (bands at 137 k-points) on 4 vCPUs (Intel Xeon), summing to 44 s.", "r²SCAN+SOC single point with band energies (6 atoms, 63 k-points, with a search for the band edges over many further k-points): 10 s on 16 vCPUs (Intel Xeon).", "Together these used 12 vCPU-minutes.", "Of these, the runs added for a study of the band edges with spin–orbit coupling (methods run: r²SCAN, r²SCAN+SOC) used 7.0 vCPU-minutes.", "A calculation may also rest on runs that weren't added for it."]}}